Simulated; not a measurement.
{"formula": "KCrAlH6", "space_group": "P-6m2", "property": "magnetic ordering temperature, exchange couplings and magnons", "method": {"name": "r²SCAN fit to collinear orders' energies, with a classical Monte Carlo", "program": "The DFT code and UppASD 6.0.2", "known_error": "On insulators in our tests, it came within a quarter of the measured ordering temperature for 8 of 17, and was mostly too high."}, "notes": ["The couplings are from the energies of collinear orders, with the relaxed crystal held. 16 runs were made, in cells of up to 36 atoms. The k-meshes have 48 to 147 points.", "The magnons are from linear spin-wave theory without anisotropy.", "The Curie–Weiss temperature is much rougher than an ordering temperature, and can have the wrong sign where couplings compete.", "A coupling's neighbours are the number of such pairs that an atom of its first site has, on average.", "With the same couplings, quantum spins S would have mean-field and Curie–Weiss temperatures (S + 1)/S times as large as these classical ones.", "For Cr, Mn, Fe and Ni, r²SCAN's couplings are about 1.2 to 2.2 times too strong (judging by Alaei et al., arXiv:2504.15764). Classical spins order too low, which partly hides that in the temperature.", "The remaining notes are on the crystal's structure and ground state.", "r²SCAN can choose the wrong magnetic order, or give one to a crystal that really has none."], "caution": "The crystal's structure or ground state is in some doubt; see the notes after the results.", "structure": {"cell": {"a": 4.525, "c": 5.492}, "sites": [["K", "1a", 0, 0, 0], ["Cr", "1d", "1/3", "2/3", 0.5], ["Al", "1f", "2/3", "1/3", 0.5], ["H", "6n", 0.4892, 0.5108, 0.2899]], "relaxed_in": "r²SCAN", "starting_structure": "a calculated one from the Alexandria database"}, "values": {"neel_temperature_K": 135, "mean_field_temperature_K": 164, "curie_weiss_temperature_K": 136, "model_keeps_the_order": true, "magnon_bandwidth_meV": 50, "fastest_magnon_speed_km_per_s": 8.8, "slowest_magnon_speed_km_per_s": 3.0, "mean_spins_with_what_they_induce_μB": {"Cr": 2.0}, "chief_couplings": [{"pair": "Cr–Cr", "distance_Å": 4.53, "neighbours": 6, "spins": "parallel", "J_meV": 2.85}, {"pair": "Cr–Cr", "distance_Å": 5.49, "neighbours": 2, "spins": "opposed", "J_meV": -1.1}, {"pair": "Cr–Cr", "distance_Å": 7.12, "neighbours": 12, "spins": "opposed", "J_meV": -0.12}, {"pair": "Cr–Cr", "distance_Å": 7.84, "neighbours": 6, "spins": "parallel", "J_meV": 2.62}, {"pair": "Cr–Cr", "distance_Å": 9.05, "neighbours": 6, "spins": "parallel", "J_meV": 0.98}]}, "ground_state": {"method": "r²SCAN", "program": "dft", "energy_above_hull_meV_per_atom": 27, "magnetic_order": "antiferromagnetic"}, "notes_on_the_results": {"notes": ["They are fitted to E = −Σ J e·e over pairs of unit vectors, so a positive J favours parallel spins. There are 5 couplings, out to 9.1 Å, which take in those of longer bonds. The fit misses the energies by 0.24 meV per spin, where those energies span 25 meV per spin.", "All of one atom's couplings add up to: Cr +42.3 meV. In such a sum each counts as positive where it favours this order. In the model, parallel spins lie 3.6 meV per spin above this order, with the structure held.", "In the model this order is stable against every small turn, so no spiral, canting or other order lies lower.", "The remaining notes are on the crystal's structure and ground state.", "Calculated moments can open a gap as narrow as this crystal's in one that is really a metal, as r²SCAN's do in TaSe₂, though a real gap may also be wider."]}, "run_times": {"this_property": ["r²SCAN single point, 6 runs (18 atoms, spin-polarised): from 12 s (147 k-points) to 19 s (128 k-points) on 4 vCPUs (Intel Xeon), summing to 93 s.", "r²SCAN single point, 10 runs (36 atoms, spin-polarised): from 9 s to 17 s (both of those: 48 k-points) on 16 vCPUs (Intel Xeon), summing to 2.0 min.", "UppASD, classical Heisenberg Monte Carlo temperature scan with the model's ground state and spin waves (2 spins and 32 couplings per cell, supercells of some thousands of spins): 28 s on 16 vCPUs (AMD EPYC).", "Together these used 46 vCPU-minutes."]}}